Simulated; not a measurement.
{"formula": "CaNiF5", "space_group": "C2/c", "property": "band gap", "method": {"name": "HSE06, without phonons or spin–orbit coupling", "program": "dft", "known_error": "In our tests on 44 magnetic insulators of 3d metals, HSE06 missed the measured gap, mostly an edge of absorption, by 0.7 eV on average, and was usually too wide."}, "notes": ["Excitations within a partly filled d shell can absorb light far below this gap.", "Coordinates of k are in the reciprocal axes of the conventional cell.", "The remaining notes are on the crystal's structure and ground state.", "r²SCAN+U can choose the wrong magnetic order, or give one to a crystal that really has none."], "values": {"band_gap_eV": 3.45, "gap_type": "indirect", "valence_top_at": "zone-boundary point k = (0.5, 0.5, −0.5)", "conduction_bottom_at": "zone-boundary point k = (1, 0, 0)", "least_direct_gap_eV": 3.64, "least_direct_gap_at": "zone-boundary point k = (1, 0, −0.5)", "sizes_of_the_largest_moments_within_atomic_spheres_μB": {"Ni": 0.85}}, "structure": {"cell": {"a": 8.871, "b": 6.215, "c": 7.71, "beta": 115.99}, "sites": [["Ca", "4e", 0, 0.4503, 0.25], ["Ni", "4a", 0, 0, 0], ["F", "4e", 0, 0.077, 0.25], ["F", "8f", 0.0107, 0.2934, 0.9721], ["F", "8f", 0.2226, 0.0163, 0.6146]], "relaxed_in": "r²SCAN+U (U = 2.4 eV on Ni)", "starting_structure": "a calculated one from the Materials Project"}, "ground_state": {"method": "r²SCAN+U", "program": "dft", "energy_above_hull_meV_per_atom": 0, "band_gap_eV": 1.64, "magnetic_order": "antiferromagnetic"}, "run_times": {"this_property": ["HSE06 single point with band energies (14 atoms, 45 k-points, bands at 7 k-points, spin-polarised): 84 s on 16 vCPUs (AMD EPYC)."]}}